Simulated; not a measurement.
{"material": "amorphous Sm₀.₇Si₀.₃O₁.₆₅ on 4H-SiC", "family": "amorphous insulators on GaN and silicon carbide", "design": {"channel": "4H-SiC", "host": "Sm", "guest": "Si", "share": 0.3, "nitrogen": 0}, "what": "one cell of amorphous Sm₀.₇Si₀.₃O₁.₆₅", "formula": "Sm26O61Si11", "method": "Quenched from the melt with the learned potential PET-MAD, which also gave the vibrations, and relaxed with its cell in r²SCAN (our DFT code). The gap with vibrations is from one snapshot, so its difference from the gap at rest is noisy. A gap is at Γ. It passes over one filled level for every 20 anions, and up to as many empty ones that are spread over fewer than ten atoms. The optical permittivity is from r²SCAN in VASP.", "check_against_measurements": {"summary": "Barriers for holes were compared with 18 photoemission values from three groups, mostly of simple oxides on GaN. A change of insulator within one group's values was 0.63 eV off, against 1.03 eV for predicting no change, but among the metal oxides alone it was hardly better than predicting no change. Barriers for electrons failed the same check (1.6 eV off, no better than no change), and oxynitrides, the interface's own dipole and the other properties are unchecked.", "properties": {"barrier for holes": {"bar": "missed, with an error in a change of 0.63 eV, where 0.5 was allowed and predicting no change gives 1.03", "least_change_taken_as_resolved": "0.65 eV"}}, "failed": {"barrier for electrons": "an error in a change of 1.63 eV, against a bar of 0.50 and 1.60 for predicting no change"}}, "known_limit": "Against 12 measured cases on GaN and SiC, ten of this method's conduction edges were within about 0.8 eV, as often high as low. MgO's was about 3 eV too low, and that of an oxide of Al and Ti 1.5 eV too high. So a change in the barrier for electrons between insulators was no better than predicting none. Where our DFT code holds a lanthanide's 4f shell in the core, it uses pslibrary's PAW files with an added f projector. That projector was set by agreement with VASP, so a repeat in VASP isn't wholly independent.", "caveats": ["The learned potential treated Sm as Y. DFT has Sm with its 4f shell in the core, so the edges leave out any 4f levels.", "By our own rule, a cell is partly crystallised if its cations' strongest Bragg peak is over half a perfect crystal's. Glassy ones have 0.15 to 0.4 of it, and some lie between.", "The hybrid's gaps of these glasses can miss those of real films by about 2 eV either way. Silica's is 9.9 eV against a measured 8.9 (Afanas'ev and Stesmans, 2000), and MgO's barriers on GaN are 2.3 eV for holes and 0.1 for electrons, against a measured 1.2 and 2.8 (Supardan and colleagues, 2019)."], "quench_ps": 13.8, "partly_crystallised": false, "density_g_cm3": 5.851, "optical_permittivity_zz": 3.456, "gap_ev": {"r2scan": 4.075, "hse06": 5.063, "dielectric_dependent_pbe0": 6.151, "dielectric_dependent_pbe0_with_vibrations": 6.107}, "cations": {"Si": {"anions_around": 4.0, "median_bond_angstrom": 1.628}, "Sm": {"anions_around": 6.538, "median_bond_angstrom": 2.359}}, "largest_force_left_ev_angstrom": 0.041, "structure_from_learned_potential": {"lattice_angstrom": [[11.167, 0.0, 0.0], [0.0, 11.167, 0.0], [0.0, 0.0, 11.167]], "sites_fractional": [["Si", 0.5305, 0.711, 0.7773], ["Si", 0.3171, 0.0417, 0.5931], ["Si", 0.0321, 0.7556, 0.7182], ["Sm", 0.22, 0.7236, 0.9733], ["Sm", 0.1625, 0.8329, 0.4992], ["O", 0.862, 0.0692, 0.5165], ["O", 0.5088, 0.836, 0.326], ["Sm", 0.959, 0.547, 0.3449], ["O", 0.8526, 0.7361, 0.9775], ["O", 0.4297, 0.179, 0.9203], ["O", 0.3031, 0.3756, 0.9776], ["O", 0.8427, 0.9582, 0.7662], ["O", 0.9897, 0.856, 0.6154], ["Si", 0.7554, 0.9998, 0.4473], ["O", 0.1731, 0.0203, 0.6214], ["O", 0.2299, 0.7338, 0.1872], ["O", 0.5896, 0.3317, 0.547], ["O", 0.2349, 0.5883, 0.8481], ["Sm", 0.1653, 0.3068, 0.5302], ["O", 0.5963, 0.9733, 0.9202], ["Sm", 0.6051, 0.3467, 0.7409], ["O", 0.6061, 0.6418, 0.881], ["Si", 0.1133, 0.7985, 0.2418], ["O", 0.7145, 0.199, 0.7931], ["Sm", 0.1349, 0.3029, 0.186], ["O", 0.0707, 0.8096, 0.8453], ["Sm", 0.3952, 0.9745, 0.8934], ["Sm", 0.8573, 0.2594, 0.9549], ["O", 0.0695, 0.2403, 0.3573], ["O", 0.405, 0.3598, 0.7613], ["O", 0.6041, 0.0948, 0.1289], ["O", 0.0461, 0.6072, 0.0133], ["O", 0.3845, 0.1303, 0.2853], ["O", 0.8016, 0.0427, 0.0196], ["O", 0.7922, 0.2471, 0.1651], ["Sm", 0.4821, 0.7943, 0.517], ["Sm", 0.8911, 0.2395, 0.4113], ["O", 0.8614, 0.6005, 0.5098], ["O", 0.1465, 0.418, 0.6988], ["O", 0.8043, 0.8722, 0.4016], ["Sm", 0.6611, 0.0189, 0.7373], ["O", 0.2053, 0.9833, 0.9199], ["O", 0.0906, 0.4844, 0.4778], ["O", 0.8015, 0.4135, 0.3613], ["Sm", 0.4257, 0.2133, 0.1206], ["Sm", 0.1078, 0.4431, 0.8992], ["Sm", 0.9607, 0.4719, 0.6405], ["Sm", 0.4484, 0.2713, 0.4251], ["O", 0.7302, 0.4895, 0.6909], ["O", 0.4254, 0.7785, 0.8571], ["Si", 0.6816, 0.178, 0.224], ["O", 0.3714, 0.597, 0.0592], ["O", 0.5843, 0.2782, 0.2648], ["O", 0.0668, 0.7184, 0.3546], ["O", 0.0128, 0.8093, 0.1304], ["O", 0.6186, 0.8043, 0.7035], ["Sm", 0.2495, 0.5557, 0.3398], ["Sm", 0.797, 0.7676, 0.5856], ["Sm", 0.3563, 0.9377, 0.2628], ["O", 0.9713, 0.2676, 0.5894], ["O", 0.3395, 0.9411, 0.4869], ["O", 0.9157, 0.6678, 0.7313], ["O", 0.156, 0.9211, 0.3057], ["O", 0.0156, 0.1084, 0.892], ["Si", 0.386, 0.4568, 0.0753], ["Sm", 0.7954, 0.5691, 0.8673], ["Sm", 0.6894, 0.4418, 0.1623], ["Sm", 0.984, 0.0669, 0.6729], ["O", 0.6426, 0.6878, 0.4703], ["O", 0.4164, 0.0115, 0.6964], ["O", 0.7486, 0.4221, 0.9839], ["O", 0.2143, 0.1565, 0.0695], ["O", 0.0247, 0.3175, 0.0325], ["O", 0.5153, 0.3946, 0.062], ["O", 0.1052, 0.4852, 0.2346], ["O", 0.6042, 0.6134, 0.186], ["O", 0.9294, 0.4217, 0.828], ["Sm", 0.2837, 0.5557, 0.6599], ["Si", 0.3439, 0.283, 0.8645], ["Si", 0.9418, 0.6833, 0.0791], ["Sm", 0.6864, 0.5008, 0.5014], ["O", 0.6457, 0.9765, 0.5373], ["O", 0.3265, 0.4173, 0.4648], ["O", 0.3991, 0.8892, 0.0745], ["O", 0.3099, 0.6932, 0.4774], ["O", 0.328, 0.1786, 0.5473], ["O", 0.2134, 0.2179, 0.8398], ["Sm", 0.6828, 0.7598, 0.2851], ["Si", 0.1574, 0.1185, 0.9392], ["O", 0.3336, 0.396, 0.2013], ["Si", 0.6702, 0.989, 0.0435], ["O", 0.4703, 0.6327, 0.6711], ["Sm", 0.9311, 0.9205, 0.9374], ["Sm", 0.5212, 0.7313, 0.0471], ["O", 0.8619, 0.6259, 0.1862], ["O", 0.1398, 0.6931, 0.6457], ["O", 0.6676, 0.8645, 0.1156], ["O", 0.7289, 0.0982, 0.3377]]}, "structure_after_r2scan": {"lattice_angstrom": [[11.536, 0.007, -0.296], [0.007, 11.144, 0.151], [-0.296, 0.151, 11.476]], "sites_fractional": [["Si", 0.5365, 0.7053, 0.7782], ["Si", 0.3126, 0.0372, 0.5807], ["Si", 0.0329, 0.7615, 0.7197], ["Sm", 0.2216, 0.7397, 0.9757], ["Sm", 0.1512, 0.8364, 0.4946], ["O", 0.8411, 0.0778, 0.5331], ["O", 0.4906, 0.8431, 0.3319], ["Sm", 0.9642, 0.5403, 0.3468], ["O", 0.8508, 0.7321, 0.9752], ["O", 0.4355, 0.186, 0.9061], ["O", 0.3144, 0.3757, 0.9714], ["O", 0.8441, 0.9615, 0.7706], ["O", 0.9849, 0.8616, 0.618], ["Si", 0.7442, 0.0027, 0.4597], ["O", 0.1747, 0.03, 0.6124], ["O", 0.2217, 0.7479, 0.1868], ["O", 0.5837, 0.3357, 0.5508], ["O", 0.2329, 0.5962, 0.8559], ["Sm", 0.1729, 0.3035, 0.5387], ["O", 0.5988, 0.9805, 0.9199], ["Sm", 0.5958, 0.362, 0.742], ["O", 0.6066, 0.6257, 0.8804], ["Si", 0.1045, 0.8018, 0.2367], ["O", 0.71, 0.2102, 0.7939], ["Sm", 0.1525, 0.2886, 0.1985], ["O", 0.0652, 0.8187, 0.8437], ["Sm", 0.4003, 0.9746, 0.8786], ["Sm", 0.8619, 0.2555, 0.9609], ["O", 0.0766, 0.2361, 0.3674], ["O", 0.3898, 0.3685, 0.754], ["O", 0.6118, 0.0965, 0.1244], ["O", 0.0462, 0.6105, 0.0109], ["O", 0.3756, 0.1348, 0.2722], ["O", 0.8005, 0.0451, 0.019], ["O", 0.7978, 0.2372, 0.1821], ["Sm", 0.4726, 0.8052, 0.5288], ["Sm", 0.8952, 0.2287, 0.4017], ["O", 0.86, 0.6008, 0.5041], ["O", 0.1432, 0.418, 0.711], ["O", 0.7974, 0.8769, 0.4211], ["Sm", 0.6675, 0.0266, 0.7364], ["O", 0.2132, 0.9779, 0.9163], ["O", 0.1019, 0.4917, 0.4888], ["O", 0.8062, 0.4078, 0.3639], ["Sm", 0.4343, 0.2155, 0.1099], ["Sm", 0.1095, 0.4436, 0.9089], ["Sm", 0.9606, 0.4637, 0.6415], ["Sm", 0.4491, 0.2657, 0.4168], ["O", 0.7303, 0.5007, 0.6839], ["O", 0.4397, 0.7758, 0.8521], ["Si", 0.6833, 0.1737, 0.2265], ["O", 0.368, 0.6014, 0.0655], ["O", 0.5891, 0.2734, 0.2593], ["O", 0.0685, 0.717, 0.3463], ["O", 0.0012, 0.8017, 0.1304], ["O", 0.6236, 0.7992, 0.7123], ["Sm", 0.2535, 0.5621, 0.3405], ["Sm", 0.7914, 0.7601, 0.595], ["Sm", 0.3386, 0.9376, 0.2472], ["O", 0.9773, 0.2631, 0.5854], ["O", 0.3213, 0.9477, 0.4703], ["O", 0.928, 0.6637, 0.7317], ["O", 0.1372, 0.9291, 0.2912], ["O", 0.0267, 0.1063, 0.8959], ["Si", 0.3889, 0.4604, 0.0732], ["Sm", 0.8003, 0.5651, 0.8648], ["Sm", 0.7015, 0.4447, 0.1638], ["Sm", 0.9889, 0.0676, 0.6781], ["O", 0.6321, 0.6926, 0.4796], ["O", 0.4087, 0.9814, 0.6774], ["O", 0.7511, 0.4162, 0.9844], ["O", 0.2264, 0.1487, 0.063], ["O", 0.0328, 0.3106, 0.0444], ["O", 0.5185, 0.4104, 0.0626], ["O", 0.1116, 0.4759, 0.2429], ["O", 0.6127, 0.616, 0.2025], ["O", 0.9294, 0.4118, 0.8319], ["Sm", 0.2782, 0.5628, 0.672], ["Si", 0.3425, 0.2878, 0.8579], ["Si", 0.9415, 0.6738, 0.0744], ["Sm", 0.6848, 0.4993, 0.4904], ["O", 0.6336, 0.9788, 0.5364], ["O", 0.3241, 0.4065, 0.4481], ["O", 0.3973, 0.8767, 0.0623], ["O", 0.3006, 0.6984, 0.4879], ["O", 0.3401, 0.1751, 0.5484], ["O", 0.2181, 0.2143, 0.8398], ["Sm", 0.6629, 0.7782, 0.2994], ["Si", 0.1669, 0.1127, 0.9368], ["O", 0.3406, 0.3935, 0.191], ["Si", 0.6733, 0.993, 0.0419], ["O", 0.4709, 0.6308, 0.6756], ["Sm", 0.9309, 0.9199, 0.9442], ["Sm", 0.5284, 0.7246, 0.042], ["O", 0.8714, 0.5969, 0.1682], ["O", 0.1414, 0.7089, 0.6553], ["O", 0.6686, 0.868, 0.1149], ["O", 0.7198, 0.088, 0.3402]]}, "run_times": ["r²SCAN and HSE06 on the channel's crystal in our DFT code (8 atoms): 8 s on 16 vCPUs (Intel Xeon).", "melt, quench and vibrations of the glass with PET-MAD, 6 runs (98 atoms): 965 to 2,039 s each on 4 vCPUs (AMD EPYC, Intel Xeon).", "r²SCAN relaxation of the glass in our DFT code, 6 runs (98 atoms): 148 to 1,023 s each on 16 vCPUs (Intel Xeon).", "levels of the glass in our DFT code, once with HSE06 and twice with dielectric-dependent PBE0, 6 runs (98 atoms): 251 to 638 s each on 16 vCPUs (Intel Xeon).", "melt and quench of the insulator on the channel with PET-MAD, 10 runs (278 atoms): 823 to 2,029 s each on 16 vCPUs (AMD EPYC, Intel Xeon).", "r²SCAN relaxation of the stack in our DFT code, 10 runs (374 atoms): 211 to 710 s each on 16 vCPUs (Intel Xeon)."]}